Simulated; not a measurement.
{"formula": "WOTe7Br5", "space_group": "Pcca", "property": "electric field gradients and quadrupole couplings", "method": {"name": "r²SCAN+rVV10", "program": "dft", "known_error": "In our tests on 74 crystals, none a known magnet or with a U, 83 quadrupole couplings lay typically 10% from the measured ones, but small ones can be far off, and in four salts with nearly degenerate d orbitals Fe's Mössbauer splittings were mostly 1.6 to 3 times too large."}, "notes": ["The gradients are for atoms at rest. Vzz is the tensor's principal value of largest size. A coupling is the size of eQVzz/h, for the isotope's tabulated quadrupole moment Q (Stone, IAEA, INDC(NDS)-0833, 2021). A site's number counts its element's sites in the structure's order.", "Spin–orbit coupling is left out, which can move the gradients at and beside W and Te. In our tests it moved some heavy elements' by next to nothing, and Bi's in Bi₂Se₃ by over half.", "We haven't compared a gradient at W with measurement, so the known error doesn't cover it.", "The gradients are those of the magnetic state, whose order, uneven filling of the orbitals or slight distortion can give a site a gradient or an asymmetry that the structure's symmetry forbids. Where it makes a site's atoms differ, the largest is given. An NQR line leaves out the hyperfine field of that order, which would split it.", "The remaining notes are on the crystal's structure and ground state.", "r²SCAN+rVV10 can choose the wrong magnetic order, or give one to a crystal that really has none."], "caution": "The crystal's structure or ground state is in some doubt; see the notes after the results.", "structure": {"cell": {"a": 26.805, "b": 8.517, "c": 7.707}, "sites": [["W", "4d", 0.25, 0, 0.2129], ["O", "4d", 0.25, 0, 0.4856], ["Te", "4b", 0, 0.5, 0], ["Te", "8f", 0.0673, 0.2296, 0.4546], ["Te", "8f", 0.0866, 0.293, 0.0884], ["Te", "8f", 0.1373, 0.4253, 0.6128], ["Br", "4c", 0, 0.9687, 0.25], ["Br", "8f", 0.1585, 0.0521, 0.7494], ["Br", "8f", 0.2335, 0.2889, 0.2452]], "relaxed_in": "r²SCAN+rVV10", "starting_structure": "a calculated one from the Materials Project"}, "values": {"sites": {"W": {"Vzz_1e21_V_per_m2": -16.2, "asymmetry": 0.33}, "O": {"Vzz_1e21_V_per_m2": 0.72, "asymmetry": 0.8, "isotope": "17O", "quadrupole_coupling_size_MHz": 0.444, "highest_NQR_line_MHz": 0.121}, "Te1": {"Vzz_1e21_V_per_m2": -95.7, "asymmetry": 0.08}, "Te2": {"Vzz_1e21_V_per_m2": -46.5, "asymmetry": 0.38}, "Te3": {"Vzz_1e21_V_per_m2": -35.5, "asymmetry": 0.66}, "Te4": {"Vzz_1e21_V_per_m2": -80.6, "asymmetry": 0.43}, "Br1": {"Vzz_1e21_V_per_m2": -6.52, "asymmetry": 0.41, "Vzz_axis": "at 54° to its shortest bond (to Te)", "isotope": "79Br", "quadrupole_coupling_size_MHz": 48.7, "highest_NQR_line_MHz": 25.0}, "Br2": {"Vzz_1e21_V_per_m2": 26.2, "asymmetry": 0.24, "Vzz_axis": "towards a neighbouring W", "isotope": "79Br", "quadrupole_coupling_size_MHz": 196, "highest_NQR_line_MHz": 98.8}, "Br3": {"Vzz_1e21_V_per_m2": 27.6, "asymmetry": 0.04, "Vzz_axis": "towards a neighbouring W", "isotope": "79Br", "quadrupole_coupling_size_MHz": 206, "highest_NQR_line_MHz": 103}}}, "ground_state": {"method": "r²SCAN+rVV10", "program": "dft", "energy_above_hull_meV_per_atom": 4, "magnetic_order": "antiferromagnetic"}, "notes_on_the_results": {"notes": ["By Löwdin's projections, Br1's p orbital along the axis of Vzz holds 1.86 electrons, and the two across it 1.83 each on average; Br2's p orbital along the axis of Vzz holds 1.63 electrons, and the two across it 1.86 each on average; Br3's p orbital along the axis of Vzz holds 1.62 electrons, and the two across it 1.87 each on average. These counts move charge from anions to cations, so they compare only between sites with like neighbours, and to about 0.03 electron. In our tests such counts followed large changes of a gradient, but not always those of about 10%.", "The remaining notes are on the crystal's structure and ground state.", "Where a spin is spread over several atoms, as here, the gap in r²SCAN+rVV10 was typically about half of HSE06's in our tests."]}, "run_times": {"this_property": ["r²SCAN+rVV10 single point with electric field gradients (112 atoms, 16 k-points, spin-polarised): 8.5 min on 32 vCPUs (Intel Xeon).", "r²SCAN+rVV10 single point (112 atoms, 16 k-points, spin-polarised): 15 min on 32 vCPUs (Intel Xeon).", "Together these used 13 vCPU-hours."]}}